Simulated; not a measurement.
{"formula": "Rb2YBiSe4", "space_group": "P2/m", "property": "spin–orbit splittings at the band edges", "method": {"name": "r²SCAN with spin–orbit coupling", "program": "dft", "known_error": "In our tests on 11 semiconductors with no atom heavier than tellurium, r²SCAN's split-off energies were typically 5% under the measured ones (in Carrier and Wei, arXiv:cond-mat/0403409), while its gaps are usually too narrow, and its spin splittings have had only one test against measurement (Sakano et al., arXiv:1205.3005)."}, "notes": ["The bands, and so the gap, were made self-consistent with spin–orbit coupling, with no atom moved.", "The crystal has an inversion, which with time reversal keeps every level twofold, so no band's spins are split.", "Coordinates of k are in the reciprocal axes of the conventional cell.", "The remaining notes are on the crystal's structure and ground state.", "Without spin–orbit coupling, the gap in r²SCAN+rVV10 of a compound of Pb, Bi or Po can be far wider than the real one, as it is in PbTe and Bi₂Te₃.", "With spin–orbit coupling a gap in r²SCAN+rVV10 is usually too narrow, so it needn't be nearer the real one than the gap without."], "structure": {"cell": {"a": 7.389, "b": 4.238, "c": 8.263, "beta": 107.09}, "sites": [["Rb", "1a", 0, 0, 0], ["Rb", "1e", 0.5, 0.5, 0], ["Y", "1f", 0, 0.5, 0.5], ["Bi", "1g", 0.5, 0, 0.5], ["Se", "2m", 0.227, 0, 0.6991], ["Se", "2n", 0.259, 0.5, 0.2973]], "relaxed_in": "r²SCAN+rVV10", "starting_structure": "a calculated one from the Alexandria database"}, "values": {"r²SCAN_gap_without_the_coupling_eV": 2.17, "r²SCAN_gap_with_the_coupling_eV": 1.67, "valence_top_at": "zone-boundary point k = (0, 0.5, 0.5)", "conduction_bottom_at": "zone-boundary point k = (0, 0, 0.5)", "valence_spin_splitting_meV": 0, "valence_spin_splitting_coefficient_α_eV_Å": 0, "conduction_spin_splitting_meV": 0, "conduction_spin_splitting_coefficient_α_eV_Å": 0}, "ground_state": {"method": "r²SCAN+rVV10", "program": "dft", "energy_above_hull_meV_per_atom": 0, "magnetic_order": "none"}, "notes_on_the_results": {"notes": ["Without the coupling, neither edge is a threefold level that lies clear of the other bands, so no split-off energy is given."]}, "run_times": {"this_property": ["r²SCAN single point, 2 runs (8 atoms): 7 s (36 k-points) and 14 s (168 k-points) on 4 vCPUs (AMD EPYC).", "r²SCAN single point with band energies, 2 runs (8 atoms, 36 k-points): 13 s (bands at 102 k-points) and 13 s (bands at 49 k-points) on 4 vCPUs (AMD EPYC).", "r²SCAN+SOC single point with band energies (8 atoms, 36 k-points, with a search for the band edges over many further k-points): 8 s on 16 vCPUs (AMD EPYC).", "Together these used 5.3 vCPU-minutes."]}}